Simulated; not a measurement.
{"formula": "V2Te2O9", "space_group": "Fdd2", "property": "Seebeck coefficient against doping and temperature", "of": {"carriers": "holes"}, "method": {"name": "Boltzmann equation at a constant relaxation time, on HSE06's bands with spin–orbit coupling, as our own script fitted them to its levels and r²SCAN's", "program": "The DFT code and BoltzTraP2 26.3.1", "known_error": "In our only tests with gaps over 1 eV in r²SCAN, on three oxides and TiCoSb, whose gaps reach 2.2 eV, it fell short of all 14 measured coefficients, typically by a third."}, "notes": ["BoltzTraP2 interpolated the bands from 83 k-points that symmetry leaves distinct, and misses further points near the edges by about 1 meV.", "Each mass is that of one parabolic band with as many holes and the same conductivity or Seebeck coefficient.", "The values without an axis are for grains of all orientations side by side.", "While one sign of carrier conducts, the coefficient depends on how the relaxation time changes with energy, and not on its length. The second set of values has scattering in proportion to the density of states, which in doped crystals missed measurements by more, nearly always falling short, and sometimes had the wrong sign.", "The highest power factor is sought among the dopings of 10¹⁷ to 10²¹ per cm³ that give the coefficient the carriers' own sign, and leave the Fermi level within 0.5 eV of the gap.", "Doping only moves the Fermi level in the static crystal's bands, which is crude at 10²¹ per cm³. Phonon drag and polarons are left out, and whether the crystal can be so doped or so heated isn't calculated.", "The remaining notes are on the crystal's structure and ground state.", "In our tests on thirteen oxides of pentavalent V, the gap in r²SCAN was from 13% narrower than the measured one to 30% wider, and more often wider."], "values": {"net_doping_per_cm3": [1e+18, 1e+19, 1e+20, 1e+21], "seebeck_coefficient_microvolt_per_K": {"300 K": [670, 472, 275, 93], "600 K": [733, 534, 336, 140], "900 K": [765, 566, 368, 170]}, "seebeck_coefficient_with_scattering_by_density_of_states_microvolt_per_K": {"300 K": [642, 443, 245, 60], "600 K": [703, 505, 307, 115], "900 K": [742, 544, 346, 151]}, "seebeck_coefficient_by_axis_microvolt_per_K": {"a": {"300 K": [672, 474, 276, 93], "600 K": [731, 533, 335, 137], "900 K": [761, 562, 364, 164]}, "b": {"300 K": [741, 543, 348, 167], "600 K": [810, 611, 412, 206], "900 K": [824, 626, 427, 222]}, "c": {"300 K": [660, 462, 264, 79], "600 K": [718, 520, 322, 125], "900 K": [753, 555, 356, 160]}}, "conductivity_over_relaxation_time_1e18_per_ohm_m_s": {"300 K": [0.0095, 0.095, 0.94, 8.4], "600 K": [0.0078, 0.078, 0.77, 6.8], "900 K": [0.0063, 0.063, 0.62, 5.5]}, "conductivity_over_relaxation_time_by_axis_1e18_per_ohm_m_s": {"a": {"300 K": [0.017, 0.17, 1.7, 15], "600 K": [0.014, 0.14, 1.4, 12], "900 K": [0.011, 0.11, 1.1, 9.7]}, "b": {"300 K": [0.0011, 0.011, 0.11, 1.7], "600 K": [0.0017, 0.017, 0.17, 2.0], "900 K": [0.0019, 0.019, 0.19, 2.0]}, "c": {"300 K": [0.01, 0.1, 1.0, 8.3], "600 K": [0.0077, 0.077, 0.76, 6.2], "900 K": [0.0058, 0.058, 0.57, 4.9]}}, "fermi_level_below_the_valence_band_top_eV": {"300 K": [-0.15, -0.09, -0.02, 0.07], "600 K": [-0.34, -0.22, -0.1, 0.04], "900 K": [-0.55, -0.38, -0.2, 0.01]}, "conductivity_mass_in_electron_masses": {"300 K": [3.0, 3.0, 3.0, 3.3], "600 K": [3.6, 3.6, 3.7, 4.2], "900 K": [4.5, 4.5, 4.6, 5.1]}, "seebeck_mass_in_electron_masses": {"300 K": [3.9, 3.9, 3.9, 3.3], "600 K": [3.2, 3.2, 3.1, 2.8], "900 K": [2.7, 2.7, 2.7, 2.4]}, "highest_power_factor_over_relaxation_time_1e10_W_per_m_K2_s": {"300 K": 9.4, "600 K": 14, "900 K": 16}, "doping_at_that_power_factor_per_cm3": {"300 K": 4e+20, "600 K": 6e+20, "900 K": 8e+20}, "seebeck_coefficient_at_that_power_factor_microvolt_per_K": {"300 K": 164, "600 K": 185, "900 K": 189}, "gap_of_these_bands_eV": 3.59}, "structure": {"cell": {"a": 6.82, "b": 28.246, "c": 7.191}, "sites": [["V", "16b", 0.0518, 0.1594, 0], ["Te", "16b", 0.0668, 0.2024, 0.4535], ["O", "8a", 0, 0, 0.1203], ["O", "16b", 0.0036, 0.0961, 0.2053], ["O", "16b", 0.0221, 0.3055, 0.7089], ["O", "16b", 0.035, 0.108, 0.8248], ["O", "16b", 0.1053, 0.2022, 0.8634]], "relaxed_in": "r²SCAN", "starting_structure": "a measured one from the Crystallography Open Database"}, "ground_state": {"method": "r²SCAN", "program": "dft", "energy_above_hull_meV_per_atom": 0, "magnetic_order": "none"}, "notes_on_the_results": {"notes": ["The bands are r²SCAN's, corrected by a fit to HSE06's own levels at 36 k-points. Near the edges the fit misses a point that is left out of it by about 5 meV, on average.", "The bands have a gap of 3.59 eV, against a gap of 2.53 eV in r²SCAN with spin–orbit coupling.", "Within 0.3 eV of their top, the valence bands have maxima at the zone-boundary point k = (0.5, 0.5, 0.5) (2 valleys), at Γ (one valley, 0.06 eV lower) and at the zone-boundary point k = (0, 1, 0) (one valley, 0.13 eV lower). Here k is in the reciprocal axes of the conventional cell. Near the valence band's top the fit misses one of HSE06's own levels by 35 meV, so a valley there may be only the fit's, and the holes' masses and coefficients may be well off. Valleys with a barrier of under 15 meV between them count as one."]}, "run_times": {"this_property": ["r²SCAN+SOC single point with band energies, 5 runs (26 atoms, 25 k-points): from 10 s (bands at 6 k-points) to 72 s (bands at 37 k-points) on 16 vCPUs, summing to 4.0 min.", "Gaussian-process model of a hybrid's correction to the bands, 3 runs: 2 s each on 4 vCPUs (AMD EPYC), summing to 6 s.", "HSE06+SOC single point with band energies, 5 runs (26 atoms, 15 k-points, bands at 6 k-points, light settings): 3.1 to 4.4 min each on 32 vCPUs (Intel Xeon), summing to 18 min.", "BoltzTraP2, band interpolation and Boltzmann transport (26 atoms, 44 bands, 83 irreducible k-points): 8 s on 4 vCPUs (AMD EPYC).", "BoltzTraP2, band interpolation and search for valleys (26 atoms, 44 bands, 83 irreducible k-points): 2 s on 4 vCPUs (AMD EPYC).", "Together these used 10 vCPU-hours."]}}